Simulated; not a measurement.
{"series": "Ions by the loss of H from MH2(thf), in the gas", "what_changes": "the central atom, M", "about": "These values are gathered from the members' own records, and the series may have further members that aren't given here. A pair of members is compared in the methods that have both. The methods disagree on it if two put it in opposite orders, each by more than any stated margin, and it's otherwise too close to tell if one is within that margin. Signs are counted likewise. A percentage is null where the mean size is within the margin. Agreement between methods doesn't show that they're right.", "quantities": [{"quantity": "the threshold at 0 K of dissociative attachment, with the electron on what is lost, in eV", "methods_and_checks": ["A threshold is the least energy that an electron has to bring for the parts at rest, with no barrier or resonance calculated, and a negative one means that the step gives out energy. Single points in PySCF, in a triple-zeta basis with diffuse functions (quadruple zeta for CCSD(T)), on ωB97X-D3(BJ) structures, with a shared spin–orbit shift and, unless the value is vertical, zero-point energy. A member may never have been made. Each ion has the lowest form that any start reached. Other isomers weren't searched for, and may lie lower. Thresholds of attachment aren't checked against measurements."], "members": [{"member": "e⁻ + SiH2(thf) → SiH(thf) + H⁻", "ωB97M-V": 2.59, "PBE0-D3(BJ)": 2.56, "r²SCAN-D4": 2.48, "B2GP-PLYP-D3(BJ)": 2.71, "CCSD(T)": 2.58}, {"member": "e⁻ + GeH2(thf) → GeH(thf) + H⁻", "ωB97M-V": 2.25, "PBE0-D3(BJ)": 2.31, "r²SCAN-D4": 2.26, "B2GP-PLYP-D3(BJ)": 2.43, "CCSD(T)": 2.31}, {"member": "e⁻ + SnH2(thf) → SnH(thf) + H⁻", "ωB97M-V": 2.01, "PBE0-D3(BJ)": 2.06, "r²SCAN-D4": 2.02, "B2GP-PLYP-D3(BJ)": 2.16, "CCSD(T)": 2.05}], "agreement": {"margin": 0.05, "all methods": {"on_each_member's_sign": {"agree": 3, "disagree": 0}, "on_each_pair's_order": {"agree": 3, "disagree": 0}}, "PBE0-D3(BJ) against ωB97M-V": {"on_each_member's_sign": {"agree": 3, "disagree": 0}, "on_each_pair's_order": {"agree": 3, "disagree": 0}, "mean_difference": 0.0267, "mean_absolute_difference_as_percent_of_the_mean_size": 2.0, "mean_absolute_difference_in_changes_between_members_as_percent_of_their_mean_size": 15.5}, "r²SCAN-D4 against ωB97M-V": {"on_each_member's_sign": {"agree": 3, "disagree": 0}, "on_each_pair's_order": {"agree": 3, "disagree": 0}, "mean_difference": -0.03, "mean_absolute_difference_as_percent_of_the_mean_size": 1.9, "mean_absolute_difference_in_changes_between_members_as_percent_of_their_mean_size": 20.7}, "B2GP-PLYP-D3(BJ) against ωB97M-V": {"on_each_member's_sign": {"agree": 3, "disagree": 0}, "on_each_pair's_order": {"agree": 3, "disagree": 0}, "mean_difference": 0.15, "mean_absolute_difference_as_percent_of_the_mean_size": 6.6, "mean_absolute_difference_in_changes_between_members_as_percent_of_their_mean_size": 10.3}, "CCSD(T) against ωB97M-V": {"on_each_member's_sign": {"agree": 3, "disagree": 0}, "on_each_pair's_order": {"agree": 3, "disagree": 0}, "mean_difference": 0.03, "mean_absolute_difference_as_percent_of_the_mean_size": 1.6, "mean_absolute_difference_in_changes_between_members_as_percent_of_their_mean_size": 12.1}}}, {"quantity": "the threshold at 0 K of dissociative ionisation, in eV", "methods_and_checks": ["A threshold is the least energy that an electron has to bring for the parts at rest, with no barrier or resonance calculated, and a negative one means that the step gives out energy. Single points in PySCF, in a triple-zeta basis with diffuse functions (quadruple zeta for CCSD(T)), on ωB97X-D3(BJ) structures, with a shared spin–orbit shift and, unless the value is vertical, zero-point energy. A member may never have been made. Each ion has the lowest form that any start reached. Other isomers weren't searched for, and may lie lower. The check that follows covers only the members that are marked as within it. On 16 measured thresholds of dissociative ionisation (of halomethanes, three hydrides and three carbonyls), ωB97M-V is off by a mean of 0.25 eV (2.1%), which passes the limit of 3% that was set beforehand, as do its trends."], "members": [{"member": "e⁻ + SiH2(thf) → SiH(thf)⁺ + H + 2 e⁻", "ωB97M-V": 8.85, "PBE0-D3(BJ)": 8.92, "r²SCAN-D4": 9.0, "B2GP-PLYP-D3(BJ)": 8.79, "CCSD(T)": 8.92}, {"member": "e⁻ + GeH2(thf) → GeH(thf)⁺ + H + 2 e⁻", "ωB97M-V": 8.77, "PBE0-D3(BJ)": 8.75, "r²SCAN-D4": 8.87, "B2GP-PLYP-D3(BJ)": 8.67, "CCSD(T)": 8.85}, {"member": "e⁻ + SnH2(thf) → SnH(thf)⁺ + H + 2 e⁻", "ωB97M-V": 8.49, "PBE0-D3(BJ)": 8.42, "r²SCAN-D4": 8.52, "B2GP-PLYP-D3(BJ)": 8.32, "CCSD(T)": 8.5}], "agreement": {"margin": 0.05, "all methods": {"on_each_member's_sign": {"agree": 3, "disagree": 0}, "on_each_pair's_order": {"agree": 3, "disagree": 0}}, "PBE0-D3(BJ) against ωB97M-V": {"on_each_member's_sign": {"agree": 3, "disagree": 0}, "on_each_pair's_order": {"agree": 3, "disagree": 0}, "mean_difference": -0.00667, "mean_absolute_difference_as_percent_of_the_mean_size": 0.6, "mean_absolute_difference_in_changes_between_members_as_percent_of_their_mean_size": 38.9}, "r²SCAN-D4 against ωB97M-V": {"on_each_member's_sign": {"agree": 3, "disagree": 0}, "on_each_pair's_order": {"agree": 3, "disagree": 0}, "mean_difference": 0.0933, "mean_absolute_difference_as_percent_of_the_mean_size": 1.1, "mean_absolute_difference_in_changes_between_members_as_percent_of_their_mean_size": 33.3}, "B2GP-PLYP-D3(BJ) against ωB97M-V": {"on_each_member's_sign": {"agree": 3, "disagree": 0}, "on_each_pair's_order": {"agree": 3, "disagree": 0}, "mean_difference": -0.11, "mean_absolute_difference_as_percent_of_the_mean_size": 1.3, "mean_absolute_difference_in_changes_between_members_as_percent_of_their_mean_size": 30.6}, "CCSD(T) against ωB97M-V": {"on_each_member's_sign": {"agree": 3, "disagree": 0}, "on_each_pair's_order": {"agree": 3, "disagree": 0}, "mean_difference": 0.0533, "mean_absolute_difference_as_percent_of_the_mean_size": 0.6, "mean_absolute_difference_in_changes_between_members_as_percent_of_their_mean_size": 19.4}}}, {"quantity": "the threshold at 0 K of dissociative attachment, with the electron on what remains, in eV", "methods_and_checks": ["A threshold is the least energy that an electron has to bring for the parts at rest, with no barrier or resonance calculated, and a negative one means that the step gives out energy. Single points in PySCF, in a triple-zeta basis with diffuse functions (quadruple zeta for CCSD(T)), on ωB97X-D3(BJ) structures, with a shared spin–orbit shift and, unless the value is vertical, zero-point energy. A member may never have been made. Each ion has the lowest form that any start reached. Other isomers weren't searched for, and may lie lower. Thresholds of attachment aren't checked against measurements."], "members": [{"member": "e⁻ + SiH2(thf) → SiH(thf)⁻ (as loosely held pieces) + H", "note": "SiH(thf)⁻ has 1 stretched or broken Si–O bond (5.19 Å). Without the long bond, its pieces are SiH (Hirshfeld charge -0.86) and C4H8O (Hirshfeld charge -0.14). So this value isn't comparable with an intact ion's.", "ωB97M-V": 2.81, "PBE0-D3(BJ)": 2.44, "r²SCAN-D4": 2.4, "B2GP-PLYP-D3(BJ)": 2.69, "CCSD(T)": 2.63}, {"member": "e⁻ + GeH2(thf) → GeH(thf)⁻ (as loosely held pieces) + H", "note": "GeH(thf)⁻ has 1 stretched or broken Ge–O bond (4.96 Å). Without the long bond, its pieces are GeH (Hirshfeld charge -0.85) and C4H8O (Hirshfeld charge -0.15). So this value isn't comparable with an intact ion's.", "ωB97M-V": 2.31, "PBE0-D3(BJ)": 2.06, "r²SCAN-D4": 2.05, "B2GP-PLYP-D3(BJ)": 2.28, "CCSD(T)": 2.24}, {"member": "e⁻ + SnH2(thf) → SnH(thf)⁻ (as loosely held pieces) + H", "note": "SnH(thf)⁻ has 1 stretched or broken Sn–O bond (5.46 Å). Without the long bond, its pieces are SnH (Hirshfeld charge -0.86) and C4H8O (Hirshfeld charge -0.14). So this value isn't comparable with an intact ion's.", "ωB97M-V": 1.94, "PBE0-D3(BJ)": 1.69, "r²SCAN-D4": 1.69, "B2GP-PLYP-D3(BJ)": 1.89, "CCSD(T)": 1.86}], "agreement": {"margin": 0.05, "all methods": {"on_each_member's_sign": {"agree": 3, "disagree": 0}, "on_each_pair's_order": {"agree": 3, "disagree": 0}}, "PBE0-D3(BJ) against ωB97M-V": {"on_each_member's_sign": {"agree": 3, "disagree": 0}, "on_each_pair's_order": {"agree": 3, "disagree": 0}, "mean_difference": -0.29, "mean_absolute_difference_as_percent_of_the_mean_size": 12.3, "mean_absolute_difference_in_changes_between_members_as_percent_of_their_mean_size": 13.8}, "r²SCAN-D4 against ωB97M-V": {"on_each_member's_sign": {"agree": 3, "disagree": 0}, "on_each_pair's_order": {"agree": 3, "disagree": 0}, "mean_difference": -0.307, "mean_absolute_difference_as_percent_of_the_mean_size": 13.0, "mean_absolute_difference_in_changes_between_members_as_percent_of_their_mean_size": 18.4}, "B2GP-PLYP-D3(BJ) against ωB97M-V": {"on_each_member's_sign": {"agree": 3, "disagree": 0}, "on_each_pair's_order": {"agree": 3, "disagree": 0}, "mean_difference": -0.0667, "mean_absolute_difference_as_percent_of_the_mean_size": 2.8, "mean_absolute_difference_in_changes_between_members_as_percent_of_their_mean_size": 10.3}, "CCSD(T) against ωB97M-V": {"on_each_member's_sign": {"agree": 3, "disagree": 0}, "on_each_pair's_order": {"agree": 3, "disagree": 0}, "mean_difference": -0.11, "mean_absolute_difference_as_percent_of_the_mean_size": 4.7, "mean_absolute_difference_in_changes_between_members_as_percent_of_their_mean_size": 12.6}}}]}